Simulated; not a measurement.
{"formula": "C6H8MnO4S2", "space_group": "P2_12_12", "property": "magnetic ground state among collinear orders", "method": {"name": "r²SCAN+rVV10", "program": "dft", "known_error": "On insulators without a U in our tests, it told rightly whether a magnet has a net moment or is an antiferromagnet in 124 of 135, missed measured ordered moments by 0.4 μB on average, and gave an order to 9 of 22 that really have none. Its competing phases and elements may have used one too. Put on one zero, their energies agreed within 0.13 meV per atom in nine of ten, but about one magnetic run in fifty ended in another state."}, "notes": ["The moments are spins alone, and a site's is that within a sphere whose radius is about 0.4 of its atom's shortest bond.", "Without a U, the gap in r²SCAN+rVV10 of a compound with moments on an open d shell can be several times too narrow."], "caution": "Some of these results are doubtful; see the notes after them.", "structure": {"cell": {"a": 5.537, "b": 9.276, "c": 8.091}, "sites": [["Mn", "2a", 0, 0, 0.0146], ["H", "4c", 0.0141, 0.2916, 0.4046], ["H", "4c", 0.162, 0.6214, 0.2539], ["H", "4c", 0.1774, 0.9315, 0.5487], ["H", "4c", 0.2422, 0.0815, 0.4236], ["C", "4c", 0.0528, 0.7171, 0.2777], ["C", "4c", 0.1338, 0.9832, 0.431], ["C", "4c", 0.16, 0.2887, 0.1579], ["O", "4c", 0.2061, 0.1866, 0.0619], ["O", "4c", 0.2205, 0.9046, 0.834], ["S", "4c", 0.2464, 0.8731, 0.2623]], "relaxed_in": "r²SCAN+rVV10", "starting_structure": "a measured one from the Crystallography Open Database"}, "values": {"magnetic_order": "antiferromagnetic", "kind_of_order_is_decided_in_this_method": true, "net_moment_μB_per_formula_unit": 0.0, "site_moments_μB": {"Mn": [4.11, -4.11]}, "list_of_orders": [{"order": "spins opposed in all of the Mn–Mn pairs at 5.41 Å, none at 5.54 Å and all at 8.09 Å", "energy_meV_per_magnetic_atom": -3.7}, {"order": "the ground state's order (spins opposed in all of the Mn–Mn pairs at 5.41 Å, none at 5.54 Å and none at 8.09 Å)", "energy_meV_per_magnetic_atom": -3.6}, {"order": "spins opposed in half of the Mn–Mn pairs at 5.41 Å, all at 5.54 Å and all at 8.09 Å", "energy_meV_per_magnetic_atom": -1.9}, {"order": "spins opposed in half of the Mn–Mn pairs at 5.41 Å, none at 5.54 Å and all at 8.09 Å", "energy_meV_per_magnetic_atom": -1.9}, {"order": "parallel spins", "energy_meV_per_magnetic_atom": 0}]}, "ground_state": {"method": "r²SCAN+rVV10", "program": "dft", "energy_above_hull_meV_per_atom": 157}, "notes_on_the_results": {"notes": ["By their coarse meshes of k-points, the list's energies can be several meV off.", "Its volume ends 5% smaller than in the measured structure from which it began. The calculation leaves out thermal and zero-point expansion.", "Spins are opposed in all of the Mn–Mn pairs at 5.41 Å and in none at 5.54 Å. The spins form alternating (010) layers, 4.6 Å apart.", "This is the lowest state found from eight collinear starts. The list's distances and energies, per Mn, are from rougher runs with fewer k-points, on the structure relaxed from parallel spins. With the full k-points, and relaxed only where that promised a gain, this state lies 3.6 meV per Mn below parallel spins. Relaxing this order promised next to no gain, so its structure is the one to which the parallel start relaxed. The list leaves out further states, from −1.8 up."]}}